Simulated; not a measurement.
{"formula": "Co4InAs3", "space_group": "Imm2", "property": "orbital make-up of the electronic states", "method": {"name": "r²SCAN, with Löwdin's projections of the states", "program": "our DFT code", "known_error": "In our tests on 61 crystals, our DFT code and VASP agreed within 0.05 eV on a centre and 1 point on a share nine times in ten, but another choice of orbitals often changes a share by 10 to 60% of itself, and typically moves a centre by 0.1 eV, or by 0.3 for an early metal's d and 0.7 for a metal's p."}, "notes": ["Our DFT code projects the states on free atoms' orbitals, made orthogonal by Löwdin's method, and our own script averages over energy, so counts and shares are approximate.", "A shell's centre is the mean energy of the middle 80% of its filled states, over all its element's atoms, and its marks are the means around their 10% and 90% points. Its count includes its share of the bonds, so a formally empty shell has one too.", "Energies are from the Fermi level, and states are counted down to −12 eV, or −17 for In 5s, In 5p, As 4s and As 4p. A shell may have gaps between its marks, so its centre is a mean and needn't be a level. Weight in a distant band can pull a mark far out, and the centre too.", "Densities of states are of both spins, and are converged to about 5%, except beside narrow peaks and in dips. Those at the Fermi level are averaged over about 0.1 eV, so beside a steep edge they take in its tail.", "The rest of the states lies in shells that aren't named, such as most elements' outer s, or in no orbital, as between the atoms. Most metals' empty p shells aren't projected on, so their neighbours' counts and shares take in part of that weight.", "These states are calculated without spin–orbit coupling, which would split In 5p.", "The remaining notes are on the crystal's structure and ground state.", "r²SCAN puts the magnetic metals Cr, Fe and Co too low in energy beside many of their compounds, so one that has been made can seem unstable, most of all where that element is among its competing phases.", "r²SCAN can give a metal moments that are too large, or that the real one lacks, and can choose the wrong order."], "structure": {"cell": {"a": 3.466, "b": 10.774, "c": 6.009}, "sites": [["Co", "4d", 0, 0.1282, 0], ["Co", "4d", 0, 0.3565, 0.1047], ["In", "2a", 0, 0, 0.387], ["As", "2b", 0, 0.5, 0.3787], ["As", "4d", 0, 0.2823, 0.727]], "relaxed_in": "r²SCAN", "starting_structure": "a calculated one, made by putting other elements into a structure from the Materials Project or the Crystallography Open Database and relaxing it with the learned potential PET-OMat"}, "values": {"filled_shells": {"Co 3d": {"electrons_per_atom": 8.0, "centre_eV": -1.89, "lower_mark_eV": -4.1, "upper_mark_eV": -0.7}, "In 5s": {"electrons_per_atom": 1.3, "centre_eV": -5.78, "lower_mark_eV": -8.4, "upper_mark_eV": -3.0}, "In 5p": {"electrons_per_atom": 2.0, "centre_eV": null, "lower_mark_eV": null, "upper_mark_eV": -1.0}, "As 4s": {"electrons_per_atom": 1.6, "centre_eV": -12.04, "lower_mark_eV": -13.6, "upper_mark_eV": -7.6}, "As 4p": {"electrons_per_atom": 3.6, "centre_eV": -4.59, "lower_mark_eV": -7.0, "upper_mark_eV": -2.1}}, "states_at_the_fermi_level_per_eV_per_atom": 0.36, "mean_states_per_eV_per_atom_in_ranges_from_the_fermi_level": {"−1.5 to 0 eV": 1.26, "−0.3 to 0 eV": 0.5, "0 to 0.3 eV": 0.37, "0 to 1.5 eV": 0.49}, "shares_at_the_fermi_level_percent": {"Co 3d": 77, "As 4p": 14, "In 5p": 3, "As 4s": 2, "In 5s": 1, "the rest": 3}, "states_at_the_fermi_level_per_eV_per_atom_of_its_element": {"Co 3d": 0.56, "In 5s": 0.018, "In 5p": 0.09, "As 4s": 0.023, "As 4p": 0.13}}, "ground_state": {"method": "r²SCAN", "program": "our DFT code", "energy_above_hull_meV_per_atom": 74, "magnetic_order": "antiferromagnetic"}, "notes_on_the_results": {"notes": ["Part of In 5p lies far down, among the s bands, which pull its lower mark down to −11.8 eV, and can pull its centre too, which comes out at −4.06 eV, so neither is given as a value.", "Within 1.5 eV of the Fermi level the density of states, per eV and atom and averaged over about 0.1 eV, is highest (2.03) at −1.20 eV. It stays above half of that from −2.18 to −0.58 eV, which reaches beyond those 1.5 eV. Within 1.5 eV of the Fermi level it is lowest (0.34) at +0.10 eV."]}, "run_times": {"this_property": ["Our DFT code, r²SCAN single point with density of states (16 atoms, 240 k-points, 1,254-point k-mesh for the density of states, spin-polarised): 8.7 min on 16 vCPUs (Intel Xeon)."]}}